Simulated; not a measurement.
{"formula": "Ta3AsP6O24", "space_group": "R3", "property": "second-order optical susceptibility", "method": {"name": "r²SCAN perturbation theory to third order, for the electrons at low frequency with the ions held", "program": "The DFT code, with our own scripts for the figures over directions", "known_error": "In our tests on 17 crystals with gaps over 1.5 eV in r²SCAN, a main entry was typically 15% from the one measured with infrared light and at worst 3 times it, in NaNO₂, and small entries were far rougher."}, "notes": ["The response has local fields but no excitons, and keeps r²SCAN's own gap, which is about 3.1 eV on its k-mesh, though a mesh can miss the band edges.", "d is half of χ⁽²⁾, in Voigt's notation with x along a and z along c. Symmetry, and Kleinman's at low frequency, gives the entries that aren't listed, and all change sign in the inverted crystal.", "A powder's d is Kurtz and Perry's root mean square over orientations, which ignores phase matching. The largest d is a size, without its sign.", "Miller's ratio is the powder's d over the cube of the mean linear susceptibility.", "The values leave out spin–orbit coupling.", "The remaining notes are on the crystal's structure and ground state.", "In a wide-gap oxide of Ti, V, Nb, Ta, Mo or W, the gap in r²SCAN is typically 0 to 15% below the measured edge of absorption, by our tests."], "values": {"powder_d_pm_per_V": 0.98, "largest_d_with_pump_and_harmonic_polarised_alike_pm_per_V": 1.62, "light_polarised_for_that_d": "along c", "d_pm_per_V": {"d33": 1.62, "d22": -0.93, "d31": -0.54, "d11": -0.15}, "refractive_indices_for_light_polarised": {"across c": 1.81, "along c": 1.783}, "miller_ratio_pm_per_V": 0.087}, "structure": {"cell": {"a": 8.644, "c": 22.398}, "sites": [["Ta", "3a", 0, 0, 0], ["Ta", "3a", 0, 0, 0.215], ["Ta", "3a", 0, 0, 0.4963], ["As", "3a", 0, 0, 0.7104], ["P", "9b", 0.008, 0.2812, 0.1056], ["P", "9b", 0.0532, 0.668, 0.2733], ["O", "9b", 0.0184, 0.1892, 0.1631], ["O", "9b", 0.0213, 0.8257, 0.5492], ["O", "9b", 0.0661, 0.2069, 0.0525], ["O", "9b", 0.0772, 0.2365, 0.7647], ["O", "9b", 0.1468, 0.6751, 0.9289], ["O", "9b", 0.1563, 0.4787, 0.1129], ["O", "9b", 0.1839, 0.735, 0.3245], ["O", "9b", 0.1796, 0.7286, 0.6195]], "relaxed_in": "r²SCAN", "starting_structure": "a guess, made by putting other elements into another crystal's structure, and relaxing or resizing it with learned potentials"}, "ground_state": {"method": "r²SCAN", "program": "dft", "energy_above_hull_meV_per_atom": 0, "magnetic_order": "none"}, "run_times": {"this_property": ["r²SCAN DFPT Raman tensors and χ⁽²⁾ with their ground state (34 atoms, 2×2×2 k-mesh, further k-points of its own for the field's response): 8.5 min on 16 vCPUs (Intel Xeon)."]}}